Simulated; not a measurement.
{"formula": "Ca2Ag5Al5", "space_group": "Amm2", "property": "electric field gradients and quadrupole couplings", "method": {"name": "r²SCAN", "program": "dft", "known_error": "In our tests on 74 crystals, 83 quadrupole couplings of various elements lay typically 10% from the measured ones, and within 25% four times in five, though small ones can be far off."}, "notes": ["The gradients are for atoms at rest. Vzz is the tensor's principal value of largest size. A coupling is the size of eQVzz/h, for the isotope's tabulated quadrupole moment Q (Stone, IAEA, INDC(NDS)-0833, 2021). A site's number counts its element's sites in the structure's order."], "caution": "Some of these results are doubtful; see the notes after them.", "values": {"sites": {"Ca1": {"Vzz_1e21_V_per_m2": 1.77, "asymmetry": 0.11, "isotope": "43Ca", "quadrupole_coupling_size_MHz": 1.74, "highest_NQR_line_MHz": 0.373}, "Ca2": {"Vzz_1e21_V_per_m2": 1.38, "asymmetry": 0.4, "isotope": "43Ca", "quadrupole_coupling_size_MHz": 1.36, "highest_NQR_line_MHz": 0.288}, "Ag1": {"Vzz_1e21_V_per_m2": 7.14, "asymmetry": 0.12}, "Ag2": {"Vzz_1e21_V_per_m2": 8.11, "asymmetry": 0.44}, "Ag3": {"Vzz_1e21_V_per_m2": 5.31, "asymmetry": 0.92}, "Al1": {"Vzz_1e21_V_per_m2": 1.14, "asymmetry": 0.13, "Vzz_axis": "along a", "isotope": "27Al", "quadrupole_coupling_size_MHz": 4.04, "highest_NQR_line_MHz": 1.21}, "Al2": {"Vzz_1e21_V_per_m2": -1.06, "asymmetry": 0.61, "Vzz_axis": "at 21° to its shortest bond (to Ag)", "isotope": "27Al", "quadrupole_coupling_size_MHz": 3.76, "highest_NQR_line_MHz": 1.06}}}, "structure": {"cell": {"a": 5.354, "b": 10.256, "c": 8.842}, "sites": [["Ca", "2a", 0, 0, 0], ["Ca", "2b", 0.5, 0, 0.3772], ["Ag", "2a", 0, 0, 0.6324], ["Ag", "4d", 0, 0.1908, 0.4041], ["Ag", "4e", 0.5, 0.1818, 0.9467], ["Al", "2b", 0.5, 0, 0.746], ["Al", "8f", 0.2504, 0.2234, 0.6737]], "relaxed_in": "r²SCAN", "starting_structure": "a guess, made by putting other elements into another crystal's structure, and relaxing or resizing it with learned potentials"}, "ground_state": {"method": "r²SCAN", "program": "dft", "energy_above_hull_meV_per_atom": 37, "magnetic_order": "none"}, "notes_on_the_results": {"notes": ["By Löwdin's projections, Al1's p orbital along the axis of Vzz holds 0.85 electrons, and the two across it 0.88 each on average; Al2's p orbital along the axis of Vzz holds 0.96 electrons, and the two across it 0.88 each on average. These counts move charge from anions to cations, so they compare only between sites with like neighbours, and to about 0.03 electron. In our tests an imbalance of under 0.2 electron followed the gradient poorly.", "At Ca1, Ca2, Ag1, Ag2 and Ag3, a coarser mesh of k-points may change the gradient by up to a quarter, or by 0.04 × 10²¹ V/m² where it is small.", "Where the asymmetry is near 1, Vzz's sign and axis say little.", "The remaining notes are on the crystal's structure and ground state.", "Another structure of this formula, one built by analogy with a form of Sr₂Ag₅Al₅, in space group Pmmm, lies 35 meV per atom below the crystal."]}, "run_times": {"this_property": ["r²SCAN single point with electric field gradients (12 atoms, 768 k-points): 18 s on 16 vCPUs (AMD EPYC).", "r²SCAN single point with electric field gradients (12 atoms, 360 k-points): 34 s on 4 vCPUs (AMD EPYC).", "r²SCAN single point (12 atoms, 360 k-points): 82 s on 4 vCPUs (Intel Xeon).", "Together these used 13 vCPU-minutes."]}}